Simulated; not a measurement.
{"formula": "C6H8Be2F6N4", "space_group": "C2/c", "property": "band gap", "method": {"name": "HSE06, without phonons or spin–orbit coupling, but for the values that name the coupling", "program": "dft", "known_error": "In our tests on ten ionic halides to which it gave 4 to 6 eV, HSE06 was 1.1 to 2.6 eV narrower than the measured band gap."}, "notes": ["Coordinates of k are in the reciprocal axes of the conventional cell."], "values": {"band_gap_eV": 4.77, "gap_type": "indirect", "valence_top_at": "zone-boundary point k = (0.5, 0.5, 0)", "conduction_bottom_at": "zone-boundary point k = (1, 0, 0)", "least_direct_gap_eV": 5.07, "least_direct_gap_at": "zone-boundary point k = (0.5, 0.5, −0.5)", "band_gap_with_spin_orbit_eV": 4.77}, "structure": {"cell": {"a": 14.487, "b": 4.543, "c": 14.111, "beta": 101.46}, "sites": [["Be", "8f", 0.2112, 0.1207, 0.2902], ["C", "8f", -0.0031, 0.2442, 0.8878], ["C", "8f", 0.0252, 0.1096, 0.9781], ["C", "8f", 0.1123, 0.2355, 0.0179], ["N", "8f", 0.0637, 0.4344, 0.8762], ["N", "8f", 0.133, 0.4283, 0.9543], ["H", "8f", 0.0655, 0.2134, 0.6674], ["H", "8f", 0.0715, 0.4227, 0.3197], ["H", "8f", 0.1591, 0.2023, 0.0865], ["H", "8f", 0.1887, 0.4285, 0.4566], ["F", "8f", 0.1094, 0.2132, 0.2503], ["F", "8f", 0.2219, 0.2188, 0.7701], ["F", "8f", 0.2431, 0.1841, 0.3972]], "relaxed_in": "r²SCAN+rVV10", "starting_structure": "a measured one from the Crystallography Open Database"}, "ground_state": {"method": "r²SCAN+rVV10", "program": "dft", "energy_above_hull_meV_per_atom": 178, "band_gap_eV": 3.92, "magnetic_order": "none"}, "notes_on_the_results": {"notes": ["Spin–orbit coupling doesn't change the gap in r²SCAN on this structure, and so is taken not to change HSE06's.", "The remaining notes are on the crystal's structure and ground state.", "Its volume ends 5% smaller than in the measured structure from which it began. The calculation leaves out thermal and zero-point expansion."]}, "run_times": {"this_property": ["HSE06 single point with band energies (52 atoms, 15 k-points, bands at 5 k-points): 32 s on 16 vCPUs (AMD EPYC).", "r²SCAN single point, 2 runs (52 atoms): 6 s (25 k-points) and 14 s (80 k-points) on 16 vCPUs (AMD EPYC).", "r²SCAN single point with band energies, 2 runs (52 atoms, 25 k-points): 10 s (bands at 37 k-points) and 13 s (bands at 64 k-points) on 16 vCPUs (AMD EPYC).", "r²SCAN+SOC single point with band energies (52 atoms, 25 k-points, with a search for the band edges over many further k-points): 23 s on 16 vCPUs (AMD EPYC).", "Together these used 26 vCPU-minutes.", "Of these, the runs added for a study of the band edges with spin–orbit coupling (methods run: r²SCAN, r²SCAN+SOC) used 18 vCPU-minutes.", "A calculation may also rest on runs that weren't added for it."]}}